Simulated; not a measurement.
{"material": "P4/nmm ZrSiSe(001) on Fm-3m ThP(100)", "family": "joints between two conductors", "design": {"substrate": "ThP", "film": "ZrSiSe", "fit": 1}, "method": "One abrupt interface between two stoichiometric slabs in vacuum, at 0 K, with the film strained to the substrate. Indices are on the axes of each space group's standard setting. Each crystal was relaxed beforehand in r²SCAN+rVV10 in VASP. The learned potential PET-MAD ranked its faces and endings, and with D3 chose the arrangement, and but for magnetic metals and some other magnets set the film's thinning and inner displacements and each slab's far face, which DFT holds as they are. r²SCAN+rVV10 in our DFT code (PAW, 480 eV, dipole correction) relaxed up to 6 Å on each side of the interface, and the same atoms of each slab alone, for up to three pairs of endings. The values are those of the pair with the highest work of separation less the cost of its two cuts, which is the potential's less what the bare slabs gain in DFT.", "check_against_measurements": {"summary": "The works were compared with published values for 30 pairs. The 6 pairs of solid elements, whose values rest on estimated surface energies, were 0.27 J/m² off (root mean square), but the 24 of a metal on a carbide, nitride or boride, mostly measured as liquid drops and then raised by 28% (the median by which the solid metals' calculated surface energies exceed their liquids' measured surface tensions), were 1.3 J/m² too high on average, and their differences hardly beat predicting none (1.15 against 1.26 J/m²). The work functions of 41 faces, nearly all of elements, were 0.31 eV off, and 0.11 eV too low on average. Works between other compounds, and the distance, are unchecked. About a fifth of the library was added after this comparison: most of its magnets, ordered alloys and semimetals, every crystal of over 24 atoms, and those with Pr, Nd or a noble gas.", "properties": {"work of separation": {"bar": "missed, with an error in a change of 1.18 J/m², against a bar of 0.45 and 1.44 for predicting no change", "least_change_taken_as_resolved": "1.45 J/m²"}, "contact potential": {"bar": "missed, with an error in a change of 0.41 eV, against a bar of 0.30 and 0.82 for predicting no change", "least_change_taken_as_resolved": "0.45 eV"}}}, "warnings": ["Nothing tests how far the two crystals would react in time, or whether this interface could be grown. Other faces, endings or oxygen contents can give very different values."], "caution": "Some of these results are doubtful; see the notes after them.", "substrate": {"formula": "ThP", "space_group": "Fm-3m", "lattice_lengths_A": [5.854, 5.854, 5.854], "face": "(100)", "cells_in_the_ending": 1, "outer_planes_before_relaxing": "ThP, ThP at 2.9 Å", "on_the_relaxed_bare_face": "each element's outermost atom lies at a depth of 0.0 Å for P and 0.2 Å for Th", "bare_work_function_eV": 2.91}, "film": {"formula": "ZrSiSe", "space_group": "P4/nmm", "lattice_lengths_A": [3.61, 3.61, 8.538], "face": "(001)", "cells_in_the_ending": 1, "outer_planes_before_relaxing": "Se, Zr at 1.0 Å", "on_the_relaxed_bare_face": "each element's outermost atom lies at a depth of 0.0 Å for Se, 1.1 Å for Zr and 3.2 Å for Si", "note": "The lattice lengths are the unstrained crystal's, and the bare levels the strained film's.", "bare_work_function_eV": 4.98}, "fit": "5 cells of ZrSiSe(001) on 4 of ThP(100), with [2-10] along [011], in 68.5 Å² and 92 atoms; the film is strained by +2.6% and +2.6% in the plane and −2.8% along its normal", "values": {"work_of_separation_J_per_m2": 1.03, "shortest_distance_across_A": 3.0, "contact_potential_eV": 2.06}, "standard_errors": {}, "definitions": {"work_of_separation_J_per_m2": "The energy to part the interface into two relaxed slabs, with the film still strained.", "shortest_distance_across_A": "The shortest distance between an atom of the substrate and one of the film.", "contact_potential_eV": "The film's work function less the substrate's, on the bare faces that join."}, "search": ["the learned potential PET-MAD, with D3's dispersion, relaxed 32 placings, and has a work of separation of 1.02 J/m² for this one", "ThP ends, before relaxing and in one cell of its face, in ThP, ThP at 2.9 Å", "ZrSiSe ends, before relaxing and in one cell of its face, in Se, Zr at 1.0 Å"], "other_endings": [], "bonding": "shortest distance across 3.00 Å (Se–Th, the film's atom first); contacts within 1.17 times their covalent radii and 0.7 Å of both atoms' shortest: Se–Th 7.3 per nm² at 3.00–3.27 Å, Zr–Th 1.5 per nm² at 3.95 Å", "structure": {"cell_A": [[8.279, 0.0, 0.0], [0.0, 8.279, 0.0], [0.0, 0.0, 40.32]], "symbols": "Th P Th P Th P Th P Th P Th P Th P Th P Th P Th P Th P Th P Th P Th P Th P Th P Se Zr Si Si Zr Se Se Zr Si Si Zr Se Se Zr Si Si Zr Se Se Zr Si Si Zr Se Se Zr Si Si Zr Se Se Zr Si Si Zr Se Se Zr Si Si Zr Se Se Zr Si Si Zr Se Se Zr Si Si Zr Se Se Zr Si Si Zr Se", "substrate_atoms": 32, "positions_from_the_learned_potential_A": [[2.08, 2.07, 7.19], [0.01, 8.28, 6.99], [0.0, 0.0, 9.98], [2.07, 2.07, 9.97], [2.06, 2.06, 12.85], [8.28, 0.0, 13.0], [8.27, 0.0, 15.91], [2.12, 2.05, 15.73], [2.08, 6.21, 7.19], [0.01, 4.14, 6.99], [0.0, 4.14, 9.98], [2.07, 6.21, 9.97], [2.05, 6.21, 12.85], [8.28, 4.14, 12.98], [8.28, 4.14, 15.96], [2.04, 6.16, 15.73], [6.22, 2.07, 7.19], [4.15, 8.28, 6.99], [4.14, 0.0, 9.98], [6.21, 2.07, 9.97], [6.22, 2.07, 12.85], [4.13, 0.0, 12.98], [4.13, 0.0, 15.96], [6.22, 2.12, 15.73], [6.22, 6.21, 7.19], [4.15, 4.14, 6.99], [4.14, 4.14, 9.98], [6.21, 6.21, 9.97], [6.21, 6.23, 12.85], [4.14, 4.14, 12.89], [4.13, 4.14, 15.72], [6.15, 6.23, 15.73], [8.27, 0.01, 33.33], [2.47, 7.46, 32.26], [1.65, 0.83, 30.12], [0.81, 6.63, 30.12], [8.27, 0.0, 27.99], [2.47, 7.46, 27.01], [8.27, 0.0, 24.95], [2.47, 7.46, 23.97], [1.64, 0.84, 21.83], [0.83, 6.64, 21.83], [8.27, 0.01, 19.72], [2.5, 7.57, 18.62], [1.64, 4.97, 33.33], [4.13, 4.15, 32.26], [3.3, 5.8, 30.12], [2.47, 3.31, 30.12], [1.65, 4.97, 27.99], [4.13, 4.14, 27.01], [1.65, 4.97, 24.95], [4.13, 4.14, 23.97], [3.3, 5.81, 21.84], [2.46, 3.32, 21.84], [1.66, 4.98, 19.74], [4.13, 4.14, 18.69], [4.96, 6.63, 33.33], [7.44, 5.8, 32.26], [6.61, 7.46, 30.12], [5.78, 4.97, 30.12], [4.96, 6.63, 27.99], [7.44, 5.8, 27.01], [4.96, 6.63, 24.95], [7.44, 5.8, 23.97], [6.62, 7.45, 21.83], [5.8, 4.97, 21.84], [4.97, 6.62, 19.74], [7.56, 5.77, 18.62], [6.61, 3.32, 33.33], [0.82, 2.49, 32.26], [8.27, 4.15, 30.12], [7.44, 1.66, 30.12], [6.61, 3.32, 27.99], [0.82, 2.49, 27.01], [6.61, 3.32, 24.95], [0.82, 2.49, 23.97], [8.27, 4.14, 21.83], [7.43, 1.66, 21.83], [6.6, 3.31, 19.74], [0.7, 2.52, 18.62], [3.3, 1.66, 33.33], [5.79, 0.83, 32.26], [4.96, 2.49, 30.12], [4.13, 0.0, 30.12], [3.3, 1.66, 27.99], [5.78, 0.83, 27.01], [3.3, 1.66, 24.95], [5.79, 0.83, 23.97], [4.95, 2.48, 21.84], [4.13, 0.01, 21.83], [3.29, 1.67, 19.74], [5.76, 0.72, 18.62]], "relaxed_positions_A": [[2.08, 2.07, 7.19], [0.01, 8.28, 6.99], [0.0, 0.0, 9.98], [2.07, 2.07, 9.97], [2.07, 2.06, 12.83], [8.28, 0.0, 13.01], [8.28, 0.0, 15.88], [2.11, 2.05, 15.71], [2.08, 6.21, 7.19], [0.01, 4.14, 6.99], [0.0, 4.14, 9.98], [2.07, 6.21, 9.97], [2.06, 6.21, 12.83], [8.28, 4.14, 13.0], [8.28, 4.14, 15.93], [2.05, 6.17, 15.71], [6.22, 2.07, 7.19], [4.15, 8.28, 6.99], [4.14, 0.0, 9.98], [6.21, 2.07, 9.97], [6.22, 2.07, 12.83], [4.14, 0.0, 13.0], [4.14, 0.0, 15.94], [6.23, 2.12, 15.71], [6.22, 6.21, 7.19], [4.15, 4.14, 6.99], [4.14, 4.14, 9.98], [6.21, 6.21, 9.97], [6.21, 6.22, 12.83], [4.14, 4.14, 12.9], [4.14, 4.14, 15.74], [6.16, 6.24, 15.71], [8.27, 0.01, 33.42], [2.48, 7.46, 32.35], [1.65, 0.83, 30.21], [0.82, 6.63, 30.22], [8.27, 0.0, 28.08], [2.47, 7.45, 27.1], [8.27, 0.0, 25.04], [2.48, 7.46, 24.06], [1.65, 0.84, 21.92], [0.83, 6.63, 21.92], [8.27, 0.0, 19.83], [2.5, 7.56, 18.68], [1.65, 4.97, 33.42], [4.13, 4.15, 32.35], [3.3, 5.8, 30.21], [2.47, 3.31, 30.22], [1.65, 4.97, 28.08], [4.13, 4.14, 27.1], [1.65, 4.97, 25.04], [4.13, 4.14, 24.06], [3.31, 5.81, 21.92], [2.46, 3.32, 21.92], [1.65, 4.98, 19.83], [4.13, 4.14, 18.74], [4.96, 6.63, 33.42], [7.44, 5.8, 32.35], [6.61, 7.46, 30.21], [5.78, 4.97, 30.22], [4.96, 6.63, 28.08], [7.44, 5.8, 27.1], [4.96, 6.63, 25.04], [7.44, 5.8, 24.06], [6.62, 7.44, 21.92], [5.8, 4.97, 21.92], [4.97, 6.62, 19.83], [7.55, 5.77, 18.68], [6.61, 3.32, 33.42], [0.82, 2.49, 32.35], [8.27, 4.15, 30.21], [7.44, 1.66, 30.22], [6.61, 3.31, 28.08], [0.82, 2.49, 27.1], [6.62, 3.31, 25.04], [0.82, 2.49, 24.06], [8.27, 4.14, 21.92], [7.43, 1.66, 21.92], [6.61, 3.31, 19.83], [0.71, 2.51, 18.68], [3.3, 1.66, 33.42], [5.79, 0.83, 32.35], [4.96, 2.49, 30.21], [4.13, 0.0, 30.22], [3.3, 1.66, 28.08], [5.79, 0.83, 27.1], [3.3, 1.66, 25.04], [5.79, 0.83, 24.06], [4.96, 2.48, 21.92], [4.13, 0.0, 21.92], [3.3, 1.66, 19.83], [5.76, 0.72, 18.68]], "largest_force_eV_per_A": 0.051}, "notes_on_the_results": {"warnings": ["ZrSiSe has few states at its Fermi level, which its faces, strain or doping can therefore move, and it's calculated without spin–orbit coupling."]}, "run_times": ["structure search with the learned potential PET-MAD and D3 (92 atoms): 72 s on 16 vCPUs (Intel Xeon).", "r²SCAN+rVV10 relaxation of a slab in our DFT code, 3 runs (32 to 92 atoms): 45 to 222 s each on 16 vCPUs (Intel Xeon).", "r²SCAN+rVV10 single point of a slab in our DFT code (92 atoms): 195 s on 60 vCPUs (AMD EPYC).", "r²SCAN+rVV10 single point of a slab in our DFT code, 2 runs (32 to 60 atoms): 66 to 204 s each on 16 vCPUs (AMD EPYC, Intel Xeon)."]}